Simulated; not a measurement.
{"formula": "C14H22N8O12", "space_group": "P-1", "property": "orbital make-up of the electronic states", "method": {"name": "r²SCAN+rVV10, with Löwdin's projections of the states", "program": "our DFT code", "known_error": "In our tests on 61 crystals, our DFT code and VASP agreed within 0.05 eV on a centre and 1 point on a share nine times in ten, but another choice of orbitals often changes a share by 10 to 60% of itself, and typically moves a centre by 0.1 eV, or by 0.3 for an early metal's d and 0.7 for a metal's p."}, "notes": ["Our DFT code projects the states on free atoms' orbitals, made orthogonal by Löwdin's method, and our own script averages over energy, so counts and shares are approximate.", "A shell's centre is the mean energy of the middle 80% of its filled states, over all its element's atoms, and its marks are the means around their 10% and 90% points. Its count includes its share of the bonds, so a formally empty shell has one too.", "Energies are from the valence-band top, and states are counted down to −12 eV. A shell may have gaps between its marks, so its centre is a mean and needn't be a level. Weight in a distant band can pull a mark far out, and the centre too.", "The shares of the highest filled and the lowest empty state are means over any states that are degenerate with them. Those within 0.3 eV can differ, since a flatter band nearby can outweigh that state.", "The rest of the states lies in shells that aren't named, such as most elements' outer s, or in no orbital, as between the atoms.", "The remaining notes are on the crystal's structure and ground state.", "In a crystal of molecules, the gap in r²SCAN+rVV10 was typically 35 to 45% narrower than by G₀W₀ in our tests."], "caution": "Some of these results are doubtful; see the notes after them.", "structure": {"cell": {"a": 6.233, "b": 8.185, "c": 10.638, "alpha": 88.08, "beta": 101.44, "gamma": 109.96}, "sites": [["C", "2i", 0.0111, 0.3501, 0.3233], ["C", "2i", 0.0537, 0.7237, 0.9123], ["C", "2i", 0.0872, 0.7755, 0.7895], ["C", "2i", 0.145, 0.8434, 0.0153], ["C", "2i", 0.2103, 0.9478, 0.7728], ["C", "2i", 0.2637, 0.0145, 0.9929], ["C", "2i", 0.3742, 0.4951, 0.4799], ["H", "2i", 0.0451, 0.4104, 0.0735], ["H", "2i", 0.0261, 0.4818, 0.2938], ["H", "2i", 0.0926, 0.6877, 0.6023], ["H", "2i", 0.1241, 0.8073, 0.112], ["H", "2i", 0.246, 0.9976, 0.6805], ["H", "2i", 0.2449, 0.2326, 0.4238], ["H", "2i", 0.2857, 0.466, 0.5612], ["H", "2i", 0.3465, 0.3636, 0.3097], ["H", "2i", 0.3389, 0.1169, 0.0672], ["H", "2i", 0.3853, 0.1899, 0.8565], ["H", "2i", 0.3607, 0.6157, 0.4383], ["O", "2i", 0.1149, 0.7832, 0.3954], ["O", "2i", 0.2551, 0.0417, 0.4875], ["O", "2i", 0.2843, 1.0079, 0.291], ["O", "2i", 0.2789, 0.4252, 0.9057], ["O", "2i", 0.4807, 0.6333, 0.8001], ["O", "2i", 0.4715, 0.6173, 0.1945], ["N", "2i", 0.2186, 0.9426, 0.3902], ["N", "2i", 0.2509, 0.3523, 0.3821], ["N", "2i", 0.2919, 0.0606, 0.8736], ["N", "2i", 0.427, 0.4804, 0.8385]], "relaxed_in": "r²SCAN+rVV10", "starting_structure": "a measured one from the Crystallography Open Database"}, "values": {"filled_shells": {"C 2p": {"electrons_per_atom": 2.8, "centre_eV": -5.54, "lower_mark_eV": -9.9, "upper_mark_eV": -2.1}, "H 1s": {"electrons_per_atom": 0.6, "centre_eV": -6.4, "lower_mark_eV": -10.9, "upper_mark_eV": -3.8}, "O 2p": {"electrons_per_atom": 4.5, "centre_eV": -3.19, "lower_mark_eV": -8.3, "upper_mark_eV": -0.6}, "N 2p": {"electrons_per_atom": 2.6, "centre_eV": -7.43, "lower_mark_eV": -10.2, "upper_mark_eV": -3.9}}, "shares_within_0.3_eV_of_the_valence_band_top_percent": {"O 2p": 97, "C 2p": 1, "N 2p": 1, "the rest": 1}, "shares_within_0.3_eV_of_the_conduction_band_bottom_percent": {"C 2p": 71, "N 2p": 22, "O 2p": 2, "the rest": 4}, "shares_of_the_highest_filled_state_percent": {"O 2p": 97, "C 2p": 1, "N 2p": 1, "the rest": 1}, "shares_of_the_lowest_empty_state_percent": {"C 2p": 73, "N 2p": 21, "O 2p": 2, "the rest": 4}}, "ground_state": {"method": "r²SCAN+rVV10", "program": "our DFT code", "energy_above_hull_meV_per_atom": 453, "magnetic_order": "none"}, "notes_on_the_results": {"notes": ["What a shell has below the lowest energy that is counted, as in the 2s bands of N, O and F, is left out, so its count can be short. That limit may run through a band here, so the marks and centres of H 1s and N 2p may depend on it.", "The remaining notes are on the crystal's structure and ground state.", "Its volume ends 7% smaller than in the measured structure from which it began. The calculation leaves out thermal and zero-point expansion."]}, "run_times": {"this_property": ["Our DFT code, r²SCAN+rVV10 single point with density of states (56 atoms, 60 k-points, 480-point k-mesh for the density of states): 4.3 min on 16 vCPUs (Intel Xeon)."]}}